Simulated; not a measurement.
{"film": "amorphous In–Ga–Zn oxide (In:Ga:Zn = 2:3:1)", "defect": "one added H", "method": "Plane-wave PAW DFT in VASP 6.6.1, with the potentials In_d, Ga_d_GW, Zn, O and H, at 450 eV, in a periodic amorphous cell of about 72 metal atoms, made self-consistent at the one k-point (¼, ¼, ¼). Each run begins with a rough one in PBEsol, which in a charged cell gives a BRMIX warning, as it starts from neutral atoms. Every run is a single point at a structure that r²SCAN relaxed in our DFT code, in a cell that a learned potential had quenched. A defect's structure is a minimum from a search about one site. It needn't be the lowest there, nor its charge the stable one. The cell has one defect for about 100 O, and a uniform background cancels any charge. Its O are matched to the perfect film's by the least movement, which also names any vacant site, and a distance from the defect is from the nearest of that site and its H. The O K edge is the absorption of X-rays by one O's 1s electron, in the dipole approximation, as the mean of three polarisations. The cell is made self-consistent, without spin, with a whole 1s electron or half of one taken from that O and from the cell, in the meta-GGA r²SCAN or LAK. With that density held, the empty levels are found at four special k-points. A line's energy is its level, plus the cost in total energy of the whole hole in the same functional, plus one constant for each method, which puts crystalline ZnO's highest peak at 537.6 eV, the median of seven published spectra, which span 1.1 eV. Lines are Gaussians, 1 eV wide at half height, and there are no vibrations or excitations of a second electron. Everything is for 528 to 548 eV. The edge is where the cross-section first reaches 0.25 Mb, the mean energy is weighted by it, and a peak is a maximum that stands out by 3% of the highest. An initial-state shift is the depth of r²SCAN's 1s level with no hole, less the mean in the perfect cell. For that, the levels of the half of the atoms that lie furthest from the defect are aligned with the perfect cell's. The O is the hydroxyl's, or at a vacancy the one within 4 Å whose level the vacancy changes most, up or down. It's compared with the O at the same site of the perfect film. A film's spectrum would be the mean over all its O. The initial-state shifts aren't corrected for the charged defect's periodic images or background. In, Ga and Zn count as bonded to O within 2.65, 2.35 and 2.5 Å, and to H within 2.45, 2.2 and 2.25, and H to O within 1.3.", "film's_making": "The film is modelled by 8 cubic, periodic and stoichiometric cells of 174 atoms, with no surface and no hydrogen of their own. A learned potential cooled each from a melt, at 10 K/ps from 1,900 to 700 K, at no pressure. r²SCAN relaxed the cells to zero pressure, though a cube keeps a shear stress of about 1 GPa, and aged them: it put a vacancy (neutral, and +2) or a proton at each O, or a hydride beside each metal atom, relaxed, undid that and relaxed again, and kept any form that was over 0.04 eV lower with no O–O or metal–metal bond. A wider search can still find lower ones. A sputtered or ALD film isn't made so, and its structure may differ.", "known_errors": "At three sites in r²SCAN with a whole hole, a 3×3×3 mesh in place of the four k-points changed the cross-section by 1% on average, and moved the edge and peaks by at most 0.1 eV, though a faint peak can come or go. No larger cell was tried, and no second code has repeated a spectrum.", "lab_check": "Six measured peaks of crystalline β-Ga₂O₃, In₂O₃ and Mg(OH)₂ were compared with our nearest ones. On the scale that we had fixed beforehand, from the highest peaks of ZnO and MgO, r²SCAN's with a whole hole were 1.0 eV off on average, or 30% of the peaks' spacing, which misses our bar of 15%. That matched different peaks of MgO, so after seeing the spectra we set the scale here on ZnO alone. On it the miss is 0.5 eV (15%) with a whole hole in either functional, which is no fresh test. Half a hole does as well on the oxides, but gives no separate first peak in the hydroxide. The heights weren't checked, and we found no measured spectrum of a film like these or of a defect.", "series": "O K edges: added H atoms in amorphous In–Ga–Zn oxide (In:Ga:Zn = 2:3:1)", "cell": {"name": "cell 1, site 82", "atoms_with_no_defect": "In24 Ga36 Zn12 O102", "side_Å": 13.03, "film's_density_g/cm³": 5.81}, "charge": "+1", "hydrogen_is": "a hydroxyl", "atoms_within_4_Å_of_the_defect_or_described_below,_by_their_numbers_in_this_cell,_xyz_in_Å": "H 174: 0.00 0.00 0.00; O 90: -0.87 0.43 0.05; O 87: 1.74 -0.58 -1.03; In 23: -2.46 -0.95 -0.50; O 102: 0.23 -2.38 1.35; In 20: -0.37 2.73 -0.11; O 96: 2.26 0.02 1.68; In 12: 2.06 -1.87 0.64; In 10: 0.54 -1.11 -2.65; O 140: 1.33 2.42 -1.25; In 1: -1.99 1.22 1.96; Ga 28: 2.56 1.06 -1.41; O 125: -0.01 2.33 2.08; O 113: -0.12 0.90 -3.03; O 137: -1.42 -1.70 -2.25; Ga 45: 1.46 1.35 2.66; Ga 30: -1.00 -1.90 2.63; O 89: -1.16 -0.21 3.24; O 82: -2.22 -2.34 1.29; O 133: -2.36 2.76 0.44; O 97: -3.56 0.29 1.01; Zn 63: -0.96 -3.82 0.63", "O": "atom 90", "is": "a hydroxyl's O", "neighbours_(and_how_many_O_each_metal_has)": "In at 2.18 Å (6 O), In at 2.35 Å (6 O), In at 2.36 Å (6 O); H at 0.974 Å", "from_the_defect_Å": 0.97, "in_the_perfect_film": "In at 2.08 Å (6 O), In at 2.16 Å (6 O), In at 2.18 Å (6 O)", "moved_from_there_Å": 0.1, "initial-state_shift_in_r²SCAN_eV": 0.96, "of_which_the_change_from_the_perfect_film_eV": 1.7, "absorption_in_the_perfect_film": {"cross-section_in_Mb_at_every_0.5_eV_from_528_eV": {"r²SCAN, whole hole": "0.00 0.00 0.00 0.01 0.03 0.10 0.21 0.42 0.77 1.04 0.91 0.74 0.70 0.63 0.56 0.55 0.64 0.73 0.75 0.72 0.69 0.62 0.58 0.59 0.55 0.50 0.50 0.43 0.36 0.30 0.26 0.26 0.27 0.27 0.27 0.29 0.31 0.30 0.29 0.31 0.35", "r²SCAN, half a hole": "0.00 0.00 0.01 0.03 0.07 0.14 0.25 0.43 0.75 0.92 0.93 0.97 0.90 0.75 0.62 0.64 0.76 0.88 0.90 0.87 0.81 0.76 0.77 0.76 0.71 0.71 0.67 0.55 0.43 0.36 0.33 0.32 0.32 0.32 0.33 0.33 0.32 0.31 0.32 0.36 0.41", "LAK, whole hole": "0.00 0.00 0.00 0.01 0.04 0.10 0.21 0.43 0.76 0.98 0.85 0.73 0.71 0.64 0.57 0.57 0.65 0.73 0.74 0.72 0.67 0.58 0.53 0.55 0.51 0.47 0.48 0.44 0.36 0.30 0.26 0.26 0.27 0.27 0.27 0.30 0.31 0.30 0.29 0.31 0.35"}, "peaks_in_eV_(and_Mb)": {"r²SCAN, whole hole": "532.6 (1.04), 536.9 (0.75)", "r²SCAN, half a hole": "533.5 (0.97), 536.8 (0.90)", "LAK, whole hole": "532.5 (0.98), 536.8 (0.74)"}, "edge_eV": {"r²SCAN, whole hole": 531.12, "r²SCAN, half a hole": 531.01, "LAK, whole hole": 531.12}, "mean_energy_eV": {"r²SCAN, whole hole": 537.86, "r²SCAN, half a hole": 537.99, "LAK, whole hole": 537.87}}, "absorption_with_the_defect": {"cross-section_in_Mb_at_every_0.5_eV_from_528_eV": {"r²SCAN, whole hole": "0.00 0.00 0.00 0.00 0.00 0.00 0.00 0.00 0.01 0.04 0.11 0.27 0.60 0.94 1.04 1.01 1.18 1.35 1.12 0.84 0.88 1.02 1.00 0.82 0.62 0.48 0.42 0.45 0.48 0.43 0.42 0.45 0.43 0.35 0.27 0.25 0.26 0.26 0.27 0.29 0.32", "r²SCAN, half a hole": "0.00 0.00 0.00 0.00 0.00 0.00 0.00 0.00 0.02 0.06 0.13 0.26 0.52 0.78 0.77 0.68 0.73 0.90 0.99 0.95 1.09 1.34 1.45 1.28 0.94 0.68 0.63 0.68 0.64 0.58 0.60 0.62 0.54 0.40 0.34 0.31 0.31 0.31 0.32 0.33 0.34", "LAK, whole hole": "0.00 0.00 0.00 0.00 0.00 0.00 0.00 0.00 0.01 0.04 0.10 0.23 0.53 0.90 1.10 1.13 1.24 1.33 1.11 0.83 0.80 0.93 0.97 0.84 0.64 0.50 0.41 0.41 0.45 0.42 0.39 0.42 0.44 0.39 0.30 0.26 0.26 0.26 0.26 0.28 0.32"}, "peaks_in_eV_(and_Mb)": {"r²SCAN, whole hole": "536.5 (1.35), 538.7 (1.04), 541.9 (0.48)", "r²SCAN, half a hole": "534.7 (0.81), 536.9 (0.99), 538.9 (1.45), 541.6 (0.68)", "LAK, whole hole": "536.4 (1.33), 538.9 (0.98), 542.0 (0.45), 543.9 (0.44)"}, "edge_eV": {"r²SCAN, whole hole": 533.45, "r²SCAN, half a hole": 533.46, "LAK, whole hole": 533.55}, "mean_energy_eV": {"r²SCAN, whole hole": 538.92, "r²SCAN, half a hole": 539.55, "LAK, whole hole": 538.92}}, "change_from_the_perfect_film_eV": {"edge": {"r²SCAN, whole hole": 2.33, "r²SCAN, half a hole": 2.45, "LAK, whole hole": 2.43}, "mean energy": {"r²SCAN, whole hole": 1.06, "r²SCAN, half a hole": 1.56, "LAK, whole hole": 1.05}}, "run_times": ["r²SCAN ground state, with core levels and field gradients, in VASP, 2 runs (174 to 175 atoms): 530 to 722 s each on 16 vCPUs (AMD EPYC).", "r²SCAN single point with a core hole, and its absorption at that density, in VASP, 2 runs (174 to 175 atoms): 2,205 to 3,210 s each on 16 vCPUs (AMD EPYC, Intel Xeon).", "r²SCAN single point with half a core hole, and its absorption at that density, in VASP, 2 runs (174 to 175 atoms): 2,227 to 3,193 s each on 16 vCPUs (AMD EPYC).", "LAK single point with a core hole, and its absorption at that density, in VASP, 2 runs (174 to 175 atoms): 1,528 to 1,963 s each on 16 vCPUs (AMD EPYC).", "LAK ground state, with core levels and field gradients, in VASP, 2 runs (174 to 175 atoms): 603 to 1,426 s each on 16 vCPUs (AMD EPYC, Intel Xeon)."]}